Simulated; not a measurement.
{"formula": "Sc6Ni5Ag", "space_group": "Cmmm", "property": "plasma frequency and Fermi velocity", "method": {"name": "r²SCAN", "program": "The DFT code and BoltzTraP2 26.3.1", "known_error": "In our tests on 28 metals, its plasma frequencies missed the measured ones by 13% in the median and were mostly too high, most of all in the magnets Fe and FeSn, at 1.7 and 2.6 times the measured."}, "notes": ["BoltzTraP2 interpolated the bands from 3381 irreducible k-points. The sums over the Fermi surface are at 300 K, without spin–orbit coupling. The plasma frequency is Drude's, unscreened. All electrons are taken to have one mean free path λ, which isn't calculated. Correlations that make electrons heavier are left out."], "values": {"plasma_frequency_eV": 5.6, "rms_fermi_velocity_1e5_m_per_s": 5.41, "resistivity_times_mean_free_path_1e-16_ohm_m2": 8.74, "lowest_plasma_frequency_eV": 5.54, "highest_plasma_frequency_eV": 5.67, "resistivity_times_mean_free_path_along_best_axis_1e-16_ohm_m2": 8.56, "resistivity_times_mean_free_path_along_worst_axis_1e-16_ohm_m2": 8.94}, "structure": {"cell": {"a": 4.517, "b": 13.529, "c": 6.404}, "sites": [["Sc", "4k", 0, 0, 0.2379], ["Sc", "8n", 0, 0.3281, 0.2444], ["Ni", "2b", 0.5, 0, 0], ["Ni", "4i", 0, 0.1639, 0], ["Ni", "4j", 0, 0.1679, 0.5], ["Ag", "2c", 0.5, 0, 0.5]], "relaxed_in": "r²SCAN", "starting_structure": "a calculated one from the Alexandria database"}, "ground_state": {"method": "r²SCAN", "program": "dft", "energy_above_hull_meV_per_atom": 25, "magnetic_order": "none"}, "notes_on_the_results": {"notes": ["The plasma frequency is 5.67 eV along a, 5.57 along b and 5.54 along c, with a root mean square of 5.60. On their own k-mesh, these sums have 0.67 states per eV and atom at the Fermi level.", "The resistivity times λ is 8.56 × 10⁻¹⁶ Ω m² along a, 8.75 along c and 8.94 along b, with a harmonic mean of 8.74."]}, "run_times": {"this_property": ["r²SCAN single point with band energies, 13 runs (12 atoms, 216 k-points): from 12 s (bands at 320 k-points) to 66 s (bands at 845 k-points) on 16 vCPUs, summing to 7.4 min.", "BoltzTraP2, band interpolation and Boltzmann transport, 4 runs (12 atoms, 7 bands): from 4 s (80 irreducible k-points) to 11 s (1,222 irreducible k-points) on 4 vCPUs (AMD EPYC), summing to 25 s.", "BoltzTraP2, band interpolation and Boltzmann transport (12 atoms, 7 bands, 3,381 irreducible k-points): 36 s on 32 vCPUs (Intel Xeon).", "Together these used 2.3 vCPU-hours."]}}